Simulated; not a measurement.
{"formula": "BN2S2OF7", "space_group": "P2_1/m", "property": "band gap", "method": {"name": "HSE06, without phonons or spin–orbit coupling, but for the values that name the coupling", "program": "dft", "known_error": "In our tests on crystals of molecules or rare-gas atoms, HSE06's gap was 2 to 4.6 eV narrower than our G₀W₀'s and 3.8 narrower than one measured band gap, though 0.3 above one edge of absorption."}, "notes": ["HSE06's band edges were sought on its k-mesh, at points where the ground state's bands lie at or near their edges, and where its own levels pointed to a narrower gap. So a place that symmetry doesn't fix is usually taken from those bands, and is only rough.", "Coordinates of k are in the reciprocal axes of the conventional cell."], "structure": {"cell": {"a": 5.768, "b": 7.643, "c": 8.005, "beta": 109.66}, "sites": [["B", "2e", 0.1481, 0.25, 0.1735], ["N", "2e", 0.6415, 0.25, 0.6539], ["N", "2e", 0.9579, 0.25, 0.978], ["S", "2e", 0.711, 0.25, 0.8625], ["S", "2e", 0.8306, 0.25, 0.5602], ["O", "2e", 0.0863, 0.25, 0.6438], ["F", "2e", 0.3797, 0.25, 0.1603], ["F", "4f", 0.1083, 0.1003, 0.2593], ["F", "4f", 0.2498, 0.6015, 0.5729], ["F", "4f", 0.4598, 0.6019, 0.1192]], "relaxed_in": "r²SCAN+rVV10", "starting_structure": "a calculated one from the Materials Project"}, "values": {"band_gap_eV": 7.52, "gap_type": "indirect, but nearly direct", "valence_top_at": "near k = (0, 0.34, 0)", "conduction_bottom_at": "Γ", "least_direct_gap_eV": 7.54, "least_direct_gap_at": "Γ", "band_gap_with_spin_orbit_eV": 7.52}, "ground_state": {"method": "r²SCAN+rVV10", "program": "dft", "energy_above_hull_meV_per_atom": 255, "band_gap_eV": 6.2, "magnetic_order": "none"}, "notes_on_the_results": {"notes": ["At their nearest, the two edges' k-points lie 0.28 Å⁻¹ apart.", "Spin–orbit coupling doesn't change the gap in r²SCAN on this structure, and so is taken not to change HSE06's."]}, "run_times": {"this_property": ["HSE06 single point with band energies (26 atoms, 20 k-points, bands at 7 k-points): 15 s on 16 vCPUs (AMD EPYC).", "r²SCAN single point, 2 runs (26 atoms): 8 s (36 k-points) and 30 s (120 k-points) on 4 vCPUs.", "r²SCAN single point with band energies, 2 runs (26 atoms, 36 k-points): 16 s (bands at 14 k-points) and 60 s (bands at 75 k-points) on 4 vCPUs (Intel Xeon).", "r²SCAN+SOC single point with band energies (26 atoms, 36 k-points, with a search for the band edges over many further k-points): 9 s on 16 vCPUs (AMD EPYC).", "Together these used 14 vCPU-minutes.", "Of these, the runs added for a study of the band edges with spin–orbit coupling (methods run: r²SCAN, r²SCAN+SOC) used 10 vCPU-minutes.", "A calculation may also rest on runs that weren't added for it."]}}